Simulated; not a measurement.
{"material": "Fm-3m Au(111) on P6₃/mmc Cr₂AlC(0001)", "family": "joints between two conductors", "design": {"substrate": "Cr2AlC", "film": "Au", "fit": 1}, "method": "One abrupt interface between two stoichiometric slabs in vacuum, at 0 K, with the film strained to the substrate. Indices are on the axes of each space group's standard setting. Each crystal was relaxed beforehand in r²SCAN+rVV10 in VASP. The learned potential PET-MAD ranked its faces and endings, and with D3 chose the arrangement, and but for magnetic metals and some other magnets set the film's thinning and inner displacements and each slab's far face, which DFT holds as they are. r²SCAN+rVV10 in our DFT code (PAW, 480 eV, dipole correction) relaxed up to 6 Å on each side of the interface, and the same atoms of each slab alone, for up to three pairs of endings. The values are those of the pair with the highest work of separation less the cost of its two cuts, which is the potential's less what the bare slabs gain in DFT.", "check_against_measurements": {"summary": "The works were compared with published values for 30 pairs. The 6 pairs of solid elements, whose values rest on estimated surface energies, were 0.27 J/m² off (root mean square), but the 24 of a metal on a carbide, nitride or boride, mostly measured as liquid drops and then raised by 28% (the median by which the solid metals' calculated surface energies exceed their liquids' measured surface tensions), were 1.3 J/m² too high on average, and their differences hardly beat predicting none (1.15 against 1.26 J/m²). The work functions of 41 faces, nearly all of elements, were 0.31 eV off, and 0.11 eV too low on average. Works between other compounds, and the distance, are unchecked. About a fifth of the library was added after this comparison: most of its magnets, ordered alloys and semimetals, every crystal of over 24 atoms, and those with Pr, Nd or a noble gas.", "properties": {"work of separation": {"bar": "missed, with an error in a change of 1.18 J/m², against a bar of 0.45 and 1.44 for predicting no change", "least_change_taken_as_resolved": "1.45 J/m²"}, "contact potential": {"bar": "missed, with an error in a change of 0.41 eV, against a bar of 0.30 and 0.82 for predicting no change", "least_change_taken_as_resolved": "0.45 eV"}}}, "warnings": ["Cr₂AlC is taken to have no magnetic order, and so has no spin here, whether or not r²SCAN would give it a moment.", "Nothing tests how far the two crystals would react in time, or whether this interface could be grown. Other faces, endings or oxygen contents can give very different values."], "substrate": {"formula": "Cr2AlC", "space_group": "P6_3/mmc", "lattice_lengths_A": [2.824, 2.824, 12.603], "face": "(0001)", "cells_in_the_ending": 1, "outer_planes_before_relaxing": "Cr, C at 1.1 Å, Cr at 2.1 Å", "on_the_relaxed_bare_face": "each element's outermost atom lies at a depth of 0.0 Å for Cr, 1.0 Å for C and 4.2 Å for Al", "bare_work_function_eV": 4.72}, "film": {"formula": "Au", "space_group": "Fm-3m", "lattice_lengths_A": [4.112, 4.112, 4.112], "face": "(111)", "cells_in_the_ending": 1, "outer_planes_before_relaxing": "Au, Au at 2.4 Å", "note": "The lattice lengths are the unstrained crystal's, and the bare levels the strained film's.", "bare_work_function_eV": 5.38}, "fit": "1 cell of Au(111) on 1 of Cr₂AlC(0001), with [01-1] along [11-20], in 6.9 Å² and 13 atoms; the film is strained by −2.9% and −2.9% in the plane and +3.8% along its normal", "values": {"work_of_separation_J_per_m2": 3.97, "shortest_distance_across_A": 2.78, "contact_potential_eV": 0.65}, "standard_errors": {}, "definitions": {"work_of_separation_J_per_m2": "The energy to part the interface into two relaxed slabs, with the film still strained.", "shortest_distance_across_A": "The shortest distance between an atom of the substrate and one of the film.", "contact_potential_eV": "The film's work function less the substrate's, on the bare faces that join."}, "search": ["the learned potential PET-MAD, with D3's dispersion, relaxed 32 placings of 2 pairs of endings, and has a work of separation of 3.74 J/m² for this one", "Cr₂AlC ends, before relaxing and in one cell of its face, in Cr, C at 1.1 Å, Cr at 2.1 Å"], "other_endings": ["in the same DFT with Cr₂AlC ending in Al, Cr at 2.1 Å, which ranks 0.45 J/m² behind: contact potential +0.88 eV and work of separation 3.47 J/m², with a bare work function of 4.50 eV for Cr₂AlC and Au–Al nearest across (its joined cell's furthest atom, of Au, moved 0.09 Å)"], "bonding": "shortest distance across 2.78 Å (Au–Cr, the film's atom first); contacts within 1.17 times their covalent radii and 0.7 Å of both atoms' shortest: Au–Cr 43.4 per nm² at 2.78–2.79 Å", "structure": {"cell_A": [[2.824, 0.0, 0.0], [-1.412, 2.446, 0.0], [0.0, 0.0, 35.84]], "symbols": "Al Cr C Cr Al Cr C Cr Au Au Au Au Au", "substrate_atoms": 8, "positions_from_the_learned_potential_A": [[-0.0, 1.64, 6.54], [1.41, 0.82, 8.71], [-0.0, 0.0, 9.77], [0.0, 1.63, 10.85], [1.41, 0.81, 12.95], [-0.0, 1.63, 15.05], [1.41, 2.44, 16.12], [1.41, 0.81, 17.16], [1.39, 2.44, 29.3], [-0.02, 1.62, 26.77], [1.38, 0.81, 24.29], [1.39, 2.45, 21.81], [-0.01, 1.63, 19.33]], "relaxed_positions_A": [[-0.0, 1.64, 6.54], [1.41, 0.82, 8.71], [-0.0, 0.0, 9.77], [0.0, 1.63, 10.85], [1.41, 0.82, 12.93], [-0.0, 1.63, 15.02], [1.41, 2.45, 16.09], [1.41, 0.82, 17.11], [1.42, 2.42, 29.3], [0.01, 1.6, 26.77], [1.42, 0.79, 24.3], [1.41, 2.43, 21.84], [-0.02, 1.64, 19.36]], "largest_force_eV_per_A": 0.076}, "run_times": ["structure search with the learned potential PET-MAD and D3 (13 atoms): 81 s on 16 vCPUs (AMD EPYC).", "r²SCAN+rVV10 relaxation of a slab in our DFT code, 5 runs (5 to 13 atoms): 19 to 37 s each on 16 vCPUs (AMD EPYC).", "r²SCAN+rVV10 single point of a slab in our DFT code, 5 runs (5 to 13 atoms): 6 to 36 s each on 16 vCPUs (AMD EPYC, Intel Xeon)."]}